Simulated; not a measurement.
{"formula": "CaMnF6", "space_group": "R-3", "property": "phonon spectrum", "method": {"name": "harmonic phonons by finite displacements in r²SCAN+U", "program": "The DFT code for the forces and phonopy 4.13 for the interpolation, with our own scripts for the force constants and sums", "known_error": "In our tests of r²SCAN on magnetic insulators, mostly with a U, the highest optical frequency at Γ, without any longitudinal shift, was typically 1% from the measured one and at worst 35% (17 crystals), and the entropy, which lacks the spins' part, up to 22% too low (4)."}, "notes": ["The force constants are from frozen waves at 4 distinct wavevectors, on a superlattice that is at least 10 Å across.", "The LO–TO splitting is from Born charges and ε∞ found by perturbation theory with PBEsol+U, on the crystal as relaxed in PBEsol+U, with a U of 3.9 eV on Mn, so the longitudinal modes and the highest frequency are less sure than the rest.", "The optical frequencies at Γ are without the shift of the longitudinal modes.", "The sums over the modes are given whether or not the crystal survives to each temperature, and leave out anharmonicity, thermal expansion and the spins' part.", "An instability between the calculated wavevectors could be missed, as could a weak one to a uniform strain.", "The Debye temperature is that of a Debye spectrum with the same mean frequency, and can lie far from the usual one, which rests on the sound waves.", "The dispersion's lines are in the reciprocal axes of the conventional cell, and run from Γ up to the wave that doubles the primitive cell. A point with * is interpolated, which is least sure for the lowest branches, and can make a real mode imaginary. At ζ = 0 the longitudinal modes have their shift for that direction.", "Wavevectors q are in the reciprocal axes of the conventional cell.", "The remaining notes are on the crystal's structure and ground state.", "In our tests on five chlorides and bromides, the gap in r²SCAN with a U was up to 1.5 eV too narrow. We have tested no fluoride, whose gap may be several eV too narrow.", "r²SCAN+U can choose the wrong magnetic order, or give one to a crystal that really has none."], "caution": "The crystal's structure or ground state is in some doubt; see the notes after the results.", "values": {"has_imaginary_modes": false, "highest_frequency_cm-1": 716, "optical_frequencies_at_gamma_cm-1": [107, 107, 166, 177, 184, 184, 235, 235, 279, 296, 308, 308, 343, 359, 359, 522, 522, 595, 595, 607, 627], "highest_longitudinal_frequency_at_gamma_cm-1": 716, "frequencies_at_zone_boundary_cm-1": {"q = (0, 1/2, 1)": [41, 55, 74, 89, 103, 145, 167, 190, 192, 239, 242, 278, 280, 303, 312, 347, 363, 370, 522, 558, 611, 612, 625, 643], "q = (1/2, 0, 1/2)": [56, 61, 70, 103, 111, 124, 202, 213, 219, 231, 252, 271, 290, 317, 327, 337, 346, 355, 519, 523, 604, 609, 631, 691], "q = (0, 0, 3/2)": [65, 65, 84, 102, 102, 129, 203, 203, 225, 225, 255, 265, 315, 315, 329, 337, 344, 344, 519, 519, 603, 603, 633, 712]}, "dispersion_cm-1": {"(ζ, 0, 0)": {"ζ = 0": [0, 0, 0, 107, 107, 166, 177, 184, 199, 235, 263, 279, 296, 308, 308, 343, 359, 379, 522, 522, 595, 607, 627, 703], "ζ = 3/8*": [42, 64, 72, 94, 105, 129, 195, 199, 224, 230, 244, 280, 287, 311, 325, 332, 354, 363, 522, 525, 605, 609, 631, 686], "ζ = 3/4*": [58, 63, 68, 106, 114, 120, 189, 200, 223, 234, 251, 270, 297, 312, 321, 335, 347, 365, 518, 526, 602, 620, 629, 685], "ζ = 9/8*": [55, 68, 77, 98, 107, 127, 193, 193, 224, 236, 242, 276, 308, 309, 321, 334, 352, 360, 520, 523, 604, 604, 631, 703], "ζ = 3/2": [41, 55, 74, 89, 103, 145, 167, 190, 192, 239, 242, 278, 280, 303, 312, 347, 363, 370, 522, 558, 611, 612, 625, 643]}, "(ζ, ζ, 0)": {"ζ = 0": [0, 0, 0, 107, 107, 166, 177, 184, 199, 235, 263, 279, 296, 308, 308, 343, 359, 379, 522, 522, 595, 607, 627, 703], "ζ = 1/6*": [33, 52, 70, 94, 101, 138, 184, 202, 216, 230, 262, 271, 289, 313, 318, 336, 354, 366, 520, 526, 604, 608, 631, 691], "ζ = 1/4*": [48, 62, 66, 104, 106, 124, 186, 206, 226, 229, 255, 268, 284, 317, 320, 334, 351, 364, 520, 528, 605, 617, 631, 677], "ζ = 1/3*": [55, 57, 66, 103, 111, 122, 180, 197, 227, 235, 246, 269, 282, 310, 317, 337, 358, 366, 518, 535, 607, 626, 630, 657], "ζ = 1/2": [41, 55, 74, 89, 103, 145, 167, 190, 192, 239, 242, 278, 280, 303, 312, 347, 363, 370, 522, 558, 611, 612, 625, 643]}, "(0, 0, ζ)": {"ζ = 0": [0, 0, 0, 107, 107, 166, 184, 184, 198, 235, 235, 296, 308, 308, 310, 359, 359, 364, 522, 522, 595, 595, 627, 716], "ζ = 3/8*": [31, 31, 38, 104, 104, 153, 186, 186, 210, 235, 235, 293, 308, 308, 312, 357, 357, 361, 521, 521, 596, 596, 628, 715], "ζ = 3/4*": [55, 55, 69, 99, 99, 136, 191, 191, 229, 233, 233, 285, 310, 310, 316, 352, 352, 354, 520, 520, 599, 599, 630, 714], "ζ = 9/8*": [64, 64, 83, 100, 100, 128, 198, 198, 229, 229, 244, 274, 313, 313, 322, 345, 347, 347, 519, 519, 602, 602, 632, 713], "ζ = 3/2": [65, 65, 84, 102, 102, 129, 203, 203, 225, 225, 255, 265, 315, 315, 329, 337, 344, 344, 519, 519, 603, 603, 633, 712]}}, "density_of_states": {"bin_width_cm-1": 40, "percent_of_modes": [1, 11, 9, 4, 7, 10, 8, 12, 9, 4, 0, 0, 2, 6, 0, 12, 2, 2]}, "mean_frequency_cm-1": 309, "mean_frequency_by_element_cm-1": {"Ca": 219, "Mn": 389, "F": 311}, "debye_temperature_of_the_mean_frequency_K": 593, "widest_gap_cm-1": 138, "branch_groups": [{"branches": 18, "range_cm-1": [0, 379], "kinetic_energy_percent": {"F": 74, "Ca": 16}}, {"branches": 2, "range_cm-1": [517, 558], "kinetic_energy_percent": {"F": 98}}, {"branches": 4, "range_cm-1": [595, 716], "kinetic_energy_percent": {"F": 67, "Mn": 33}}], "zero_point_energy_meV_per_atom": 57.5, "vibrational_free_energy_meV_per_atom": {"50 K": 57, "100 K": 55, "200 K": 42, "298 K": 22, "600 K": -79, "1000 K": -269}, "vibrational_entropy_J_per_K_mol_atoms": {"50 K": 2.6, "100 K": 7.3, "200 K": 16.4, "298 K": 23.8, "600 K": 39.2, "1000 K": 51.5}, "isochoric_heat_capacity_J_per_K_mol_atoms": {"50 K": 4.4, "100 K": 9.6, "200 K": 16.7, "298 K": 20.1, "600 K": 23.5, "1000 K": 24.4}, "isochoric_specific_heat_at_298_K_J_per_g_K": 0.77, "mean_on_site_force_constant_N_per_m": {"Ca": 136, "Mn": 669, "F": 148}, "rms_displacement_along_one_axis_at_298_K_Å": {"Ca": 0.127, "Mn": 0.111, "F": 0.156}, "rms_displacement_along_one_axis_at_0_K_Å": {"Ca": 0.053, "Mn": 0.042, "F": 0.07}, "rms_displacement_by_axis_at_298_K_Å": {"Ca": {"c": 0.113, "perpendicular to c": 0.133}, "Mn": {"c": 0.096, "perpendicular to c": 0.117}, "F": {"c": 0.152, "perpendicular to c": 0.158}}}, "structure": {"cell": {"a": 5.196, "c": 14.225}, "sites": [["Ca", "3a", 0, 0, 0], ["Mn", "3b", 0, 0, 0.5], ["F", "18f", 0.01, 0.2883, 0.5738]], "relaxed_in": "r²SCAN+U (U = 1.7 eV on Mn)", "starting_structure": "a calculated one from the Materials Project"}, "ground_state": {"method": "r²SCAN+U", "program": "dft", "energy_above_hull_meV_per_atom": 0, "magnetic_order": "ferromagnetic", "kind_of_order_is_decided_in_this_method": false}, "notes_on_the_results": {"notes": ["The zone's boundary is listed only where a wave doubles the cell. The softest mode there has 52% of its kinetic energy on F, 28% on Mn and 20% on Ca, and moves the atoms mostly perpendicular to c.", "The forces are those of its calculated ferromagnetic order at 0 K.", "The remaining notes are on the crystal's structure and ground state.", "The magnetic order is undecided, since the lowest states are too close to rank with confidence.", "The gap depends on the order: in r²SCAN+U and on the same k-points, another state, with opposed spins and no net moment, has a gap that is 0.06 eV wider."]}, "run_times": {"this_property": ["r²SCAN+U single point, 11 runs (8 atoms, 128 k-points, spin-polarised): 10 to 28 s each on 4 vCPUs (AMD EPYC), summing to 4.0 min.", "r²SCAN+U single point, 32 runs (16 atoms, 64 k-points, spin-polarised): 11 to 18 s each on 16 vCPUs, summing to 7.7 min.", "PBEsol+U single point, 2 runs (8 atoms, spin-polarised): 6 s (98 k-points) and 12 s (7×7×7 k-mesh) on 4 vCPUs (AMD EPYC).", "PBEsol+U relaxation (8 atoms, 98 k-points, spin-polarised, 7 steps): 13 s on 4 vCPUs (AMD EPYC).", "PBEsol+U single point with band energies, 2 runs (8 atoms, 7×7×7 k-mesh, spin-polarised): 13 s (bands at 10 k-points) and 20 s (bands at 93 k-points) on 4 vCPUs (AMD EPYC).", "PBEsol+U DFPT permittivity and Born charges with their ground state (8 atoms, 98 k-points, further k-points of its own for the field's response, spin-polarised): 14 s on 16 vCPUs (AMD EPYC).", "phonopy, phonon spectrum and thermal properties from given force constants (8 atoms): 4 s on 4 vCPUs (AMD EPYC).", "phonopy, phonon density of states from given force constants (8 atoms): 3 s on 4 vCPUs (AMD EPYC).", "phonopy, phonon dispersion from given force constants (8 atoms): 2 s on 4 vCPUs (AMD EPYC).", "Together these used 2.5 vCPU-hours."]}}